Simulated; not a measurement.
{"material": "amorphous Ta₅₃Si₂₅Sr₂₂ oxide", "family": "amorphous high-κ oxides", "design": {"base": "Ta", "second": "Sr", "second_percent": 22, "third": "Si", "third_percent": 25, "fourth": null, "fourth_percent": 0, "nitrogen": 0}, "nominal_atomic_percent": {"O": 67.16, "Si": 8.21, "Sr": 7.22, "Ta": 17.41}, "method": "One cell of this glass, which learned potentials quenched from the melt and DFT then relaxed. One cell's values scatter about the glass's. Springs kept the hot anions from pairing. So fast a quench leaves more disorder than a real glass has, and the composition may really crystallise or unmix. VASP then calculated the cells in r²SCAN+rVV10 at one k-point, without spin. A cell counts as relaxed if no force is over 0.15 eV/Å. A learned potential proposes how the ions follow a strain or a field, and directions in which it slides are pinned. That can leave one cell's modulus a fifth too high. The moduli are Voigt's averages, an upper bound. Neighbours are counted within 1.32 times the cation's usual distance to its three nearest anions, and their means are over the cations. The mean bond length averages each kind of bond's median. The formation energy is from the elements' crystals and molecules, whose runs had their own cutoff and k-meshes, with no correction. The electrons' responses are plain r²SCAN's. The spectrum is of independent electrons on a finer mesh, with the empty bands raised by HSE06's shift. Tauc's line is fitted where α is 30,000 to 200,000 per cm, and no gap is given where it ends well below the cells' lowest transitions. The index is at 633 nm, from ε∞ in a finite field, with that spectrum's dispersion.", "check_against_measurements": {"summary": "Against measurements on dense films and bulk glasses of oxides and oxynitrides, this method's mean error, and its root-mean-square error in a change, were: density 1% low and 5% (45 cases); Young's modulus 18% low and 21% (29 cases); index 1% high and 3% (34 cases); dielectric constant κ 3% low and 37% (76 cases); Tauc gap 13% low and 23% (31 cases, and 1 with no value). Over amorphous materials of all sorts, they were 1% high and 2% for 50 bond lengths, and 1% high and 13% for 53 coordination numbers. No formation energy or thermal conductivity was compared.", "properties": {"density": {"bar": "met", "least_change_taken_as_resolved": "12%"}, "Young's modulus": {"bar": "missed, with an error in a change of 21% (23% among films), against a bar of 11% and 64% for predicting no change", "least_change_taken_as_resolved": "26%"}, "refractive index": {"bar": "missed, with an error in a change of 4.1% among films, against a bar of 3.5% and 19% for predicting no change", "least_change_taken_as_resolved": "7%"}, "dielectric constant κ": {"bar": "missed, with an error in a change of 37% (45% among films), against a bar of 15% and 90% for predicting no change", "least_change_taken_as_resolved": "57%"}, "Tauc gap": {"bar": "missed, with an error in a change of 23%, against a bar of 9% and 39% for predicting no change", "least_change_taken_as_resolved": "26%"}, "mean bond length": {"bar": "missed, with an error in a change of 2.7% among films, against a bar of 2% and 22% for predicting no change", "least_change_taken_as_resolved": "4%"}, "mean coordination number": {"bar": "missed, with an error in a change of 13% (15% among films), against a bar of 10% and 69% for predicting no change", "least_change_taken_as_resolved": "17%"}}}, "atoms_in_the_cell": {"O": 70, "Si": 9, "Sr": 7, "Ta": 18}, "density_g_per_cm3": 6.077, "youngs_modulus_gpa": 76.549, "mean_coordination": 5.529, "mean_bond_length_angstrom": 2.098, "formation_energy_ev_per_atom": -3.066, "bulk_modulus_gpa": 53.223, "shear_modulus_gpa": 30.369, "failures": [], "structure_from_the_learned_potential": {"cubic_cell_side_angstrom": 11.42, "positions_angstrom": {"O": [[3.287, 6.841, 4.754], [5.569, 5.568, 9.657], [0.836, 6.366, 10.847], [3.734, 10.551, 5.364], [5.439, 0.357, 8.93], [1.414, 9.949, 7.157], [2.869, 3.459, 6.578], [6.019, 10.938, 3.149], [5.733, 8.709, 1.779], [9.068, 4.099, 4.663], [8.056, 5.975, 5.943], [4.542, 1.498, 5.719], [1.427, 9.846, 0.629], [3.49, 10.874, 10.891], [1.413, 5.823, 6.276], [6.719, 2.243, 1.833], [7.652, 9.749, 9.424], [0.405, 3.254, 6.552], [1.243, 11.052, 9.647], [6.573, 7.243, 7.844], [11.265, 9.414, 2.696], [7.035, 6.757, 0.511], [2.729, 5.29, 2.131], [8.626, 6.555, 9.893], [6.712, 3.156, 5.731], [9.735, 7.284, 3.869], [4.758, 7.896, 10.401], [3.315, 7.845, 1.353], [1.04, 4.986, 4.0], [0.771, 2.469, 10.973], [5.091, 3.132, 8.247], [7.2, 0.365, 11.268], [2.029, 8.547, 9.854], [9.479, 10.111, 5.817], [0.811, 7.038, 2.374], [7.969, 9.083, 3.21], [0.992, 4.213, 9.04], [1.96, 1.266, 5.311], [7.592, 2.214, 9.62], [2.502, 9.081, 3.749], [9.194, 9.797, 0.838], [9.913, 1.208, 4.762], [0.398, 6.856, 8.332], [9.147, 2.386, 7.087], [11.045, 0.386, 7.548], [1.24, 1.965, 2.422], [3.112, 3.447, 3.983], [9.848, 5.096, 7.465], [3.696, 2.917, 1.609], [0.323, 4.524, 1.523], [5.649, 8.685, 4.46], [9.218, 7.952, 7.485], [1.96, 1.27, 7.829], [9.714, 7.256, 1.058], [2.665, 4.334, 11.062], [8.861, 5.038, 2.179], [5.234, 2.819, 10.834], [4.668, 4.801, 5.485], [9.457, 1.941, 1.092], [9.812, 11.282, 10.06], [3.531, 0.96, 3.305], [4.375, 8.365, 6.975], [7.44, 4.528, 8.076], [4.872, 5.338, 1.014], [6.778, 6.093, 3.479], [10.82, 8.567, 10.011], [7.543, 4.133, 11.281], [10.113, 4.642, 10.929], [3.52, 6.011, 8.052], [7.827, 0.183, 7.372]], "Si": [[0.694, 7.55, 9.795], [2.191, 10.025, 10.562], [1.168, 5.474, 2.474], [3.502, 4.453, 0.968], [1.073, 11.23, 8.002], [2.704, 2.338, 2.843], [3.429, 0.627, 4.908], [1.69, 2.283, 6.566], [6.383, 9.428, 3.106]], "Sr": [[11.217, 8.48, 6.15], [5.078, 0.341, 1.193], [3.182, 1.866, 9.902], [5.746, 3.956, 3.14], [10.513, 2.888, 3.157], [11.36, 0.527, 0.615], [7.322, 9.307, 6.564]], "Ta": [[3.926, 8.653, 5.194], [8.467, 5.867, 4.038], [4.935, 3.179, 6.428], [7.166, 0.32, 9.207], [4.782, 7.079, 8.609], [8.36, 3.864, 6.477], [8.764, 5.692, 0.364], [1.815, 8.605, 2.099], [0.31, 5.026, 7.58], [5.254, 7.252, 0.662], [8.323, 6.492, 8.065], [0.591, 4.288, 10.985], [6.281, 3.839, 9.738], [2.707, 5.075, 5.115], [9.29, 9.628, 10.39], [7.793, 2.116, 0.377], [9.573, 0.461, 6.366], [9.646, 8.603, 2.367]]}}, "structure_relaxed_by_dft": {"cubic_cell_side_angstrom": 11.273, "positions_angstrom": {"O": [[3.467, 6.567, 4.659], [5.71, 5.596, 9.566], [0.662, 6.22, 10.544], [3.727, 10.277, 5.119], [5.064, 0.496, 8.827], [1.666, 9.709, 7.051], [2.928, 3.352, 6.266], [5.914, 10.933, 3.282], [5.728, 8.924, 1.552], [9.365, 4.241, 4.952], [8.969, 6.74, 6.026], [4.583, 1.346, 5.522], [1.508, 9.773, 0.615], [3.622, 10.655, 10.781], [1.692, 5.624, 6.205], [6.597, 2.247, 1.856], [7.027, 9.504, 9.46], [0.435, 3.15, 6.476], [1.377, 10.876, 9.501], [6.622, 6.914, 7.504], [11.08, 9.523, 2.465], [6.863, 6.621, 0.814], [2.594, 5.228, 2.492], [8.492, 6.51, 9.834], [6.884, 3.094, 5.811], [9.851, 7.425, 3.594], [4.704, 7.861, 10.257], [3.351, 7.9, 1.575], [0.693, 5.445, 4.033], [0.68, 2.395, 10.685], [5.039, 3.284, 7.942], [6.967, 0.347, 11.195], [2.111, 8.36, 9.747], [9.386, 10.099, 5.838], [0.776, 7.029, 1.893], [7.872, 9.11, 3.088], [1.222, 4.172, 8.928], [1.917, 1.034, 5.283], [7.326, 2.119, 9.549], [2.092, 8.7, 4.004], [9.044, 9.607, 0.428], [9.178, 1.686, 5.452], [0.415, 6.855, 8.07], [9.238, 2.194, 7.882], [11.123, 0.286, 7.378], [0.994, 1.492, 2.078], [1.956, 3.17, 3.861], [9.857, 4.885, 7.519], [3.46, 2.894, 1.748], [0.289, 4.386, 1.586], [5.515, 8.484, 4.175], [8.932, 8.248, 8.022], [2.111, 1.238, 7.71], [9.588, 7.145, 0.984], [2.485, 4.434, 11.18], [8.725, 5.021, 2.319], [4.993, 2.965, 10.683], [4.536, 4.213, 4.627], [9.316, 1.822, 1.108], [9.264, 10.925, 9.179], [3.306, 0.864, 3.197], [4.516, 8.252, 6.85], [7.547, 4.459, 7.909], [4.655, 5.41, 1.147], [7.053, 6.141, 4.186], [10.797, 8.573, 9.882], [7.367, 4.066, 11.201], [9.891, 4.488, 10.858], [3.584, 5.95, 8.016], [7.432, 0.061, 7.327]], "Si": [[0.7, 7.493, 9.585], [2.311, 9.846, 10.436], [0.958, 5.535, 2.463], [3.352, 4.455, 1.213], [1.292, 11.016, 7.846], [2.312, 2.099, 2.691], [3.393, 0.505, 4.785], [1.747, 2.201, 6.427], [6.273, 9.442, 3.012]], "Sr": [[11.184, 8.445, 5.9], [4.936, 0.431, 1.293], [3.056, 1.875, 9.818], [6.237, 4.408, 2.75], [10.362, 2.677, 3.226], [11.02, 0.326, 0.229], [7.244, 9.001, 6.179]], "Ta": [[3.863, 8.384, 5.104], [8.83, 5.947, 4.213], [5.031, 3.058, 6.074], [6.759, 0.176, 9.181], [4.88, 7.011, 8.475], [8.687, 3.374, 6.613], [8.584, 5.637, 0.397], [1.695, 8.614, 2.161], [0.502, 4.956, 7.482], [5.099, 7.334, 0.7], [8.393, 6.349, 7.92], [0.516, 4.215, 10.849], [6.132, 3.764, 9.502], [2.579, 4.851, 4.737], [8.95, 9.214, 9.743], [7.655, 2.087, 0.386], [9.308, 0.39, 6.846], [9.463, 8.673, 2.084]]}}, "run_times": ["melt and quench on the learned potential PET-MAD-S 1.6 (with VASP's single points, to correct its pressure), 6 runs (101 to 104 atoms): 6,668 to 9,608 s each on 4 vCPUs (AMD EPYC, Intel Xeon).", "r²SCAN+rVV10 relaxation in VASP, 6 runs (101 to 104 atoms): 601 to 1,865 s each on 16 vCPUs (AMD EPYC, Intel Xeon).", "r²SCAN response to a field in VASP, 4 runs (101 to 104 atoms): 1,218 to 4,539 s each on 16 vCPUs (AMD EPYC, Intel Xeon).", "r²SCAN+rVV10 force constants in VASP, 4 runs (101 to 104 atoms): 576 to 825 s each on 16 vCPUs (AMD EPYC).", "r²SCAN+rVV10 elastic constants in VASP, 6 runs (101 to 104 atoms): 961 to 1,936 s each on 16 vCPUs (AMD EPYC, Intel Xeon).", "HSE06 levels in VASP, 4 runs (101 to 104 atoms): 282 to 322 s each on 16 vCPUs (AMD EPYC, Intel Xeon).", "r²SCAN optical spectrum in VASP, 4 runs (101 to 104 atoms): 757 to 1,254 s each on 16 vCPUs (AMD EPYC).", "r²SCAN response to a field in VASP (again, by damped steps, as the Born charges had missed their sum rule) (104 atoms): 2,985 s on 16 vCPUs (AMD EPYC)."]}